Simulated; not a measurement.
{"formula": "MgCdSi2As4", "space_group": "I-4", "property": "point defect", "of": {"defect": "Cd on Mg's site"}, "method": {"name": "r²SCAN supercell at one k-point, searched from several starting structures in PBEsol, corrected for its size, and set against HSE06's band edges", "program": "VASP 6.6.1, with our DFT code for the band edges and the permittivity, and pydefect 0.10.1 for the correction"}, "notes": ["Charges from +2 to −2 were calculated, in a supercell of 48 atoms whose images lie 10.8 Å apart. There, at one mean-value k-point, away from Γ, VASP relaxed 15 defect structures with PBEsol, and then, with r²SCAN, the best at each charge that the defect held. A relaxation stops, often at its first step in the second functional, once it is predicted to gain under 4 meV more in the first or 8 meV in the second, and that gain is counted. One that runs out of steps may have up to 50 meV left. The size correction (after Kumagai and Oba) uses a static permittivity of 12.0 to 12.3 by axis.", "The remaining notes are on the crystal's structure and ground state.", "The gap in r²SCAN is typically 20 to 30% too narrow, by our tests."], "caution": "Some of these results are doubtful; see the notes after them.", "structure": {"cell": {"a": 5.913, "c": 10.823}, "sites": [["Mg", "2a", 0, 0, 0], ["Cd", "2c", 0, 0.5, 0.25], ["Si", "2b", 0, 0, 0.5], ["Si", "2d", 0, 0.5, 0.75], ["As", "8g", 0.2114, 0.2535, 0.6229]], "relaxed_in": "r²SCAN", "starting_structure": "a calculated one from the Open Quantum Materials Database"}, "values": {"host_band_gap_eV": 1.88, "stable_charges": [0], "transition_levels": [], "formation_energy_with_fermi_level_at_valence_band_top_eV": {"+2": 0.9, "+1": 0.34, "0": 0.03}, "formation_energy_with_fermi_level_in_mid_gap_eV": 0.03, "growth_for_these_energies": {"favours_the_defect": "most", "chemical_potentials_from_elements_at_0_K_eV": {"Cd": -0.25, "Mg": -1.14}, "in_equilibrium_with": ["solid CdSiAs₂ from the Materials Project"]}, "opposite_growth": {"chemical_potentials_from_elements_at_0_K_eV": {"Cd": -0.28, "Mg": -1.14}, "in_equilibrium_with": ["solid MgSiAs₂ from the Materials Project"], "adds_to_formation_energy_eV": 0.03}}, "ground_state": {"method": "r²SCAN", "program": "our DFT code", "energy_above_hull_meV_per_atom": 0, "magnetic_order": "none"}, "notes_on_the_results": {"notes": ["Aligned by the mean electrostatic potential, HSE06's valence-band top lies 0.21 eV below r²SCAN's, and its conduction-band bottom 0.10 eV above r²SCAN's, whose gap is 1.57 eV with the supercell's settings. Unless it is said below, a deep level stays put while those edges move, so its depth changes by that edge's shift.", "The defect is neutral at every Fermi level, with no level in the gap. No positive state was found to be stable in the gap (though the crossing (+1/0) lies only 0.31 eV inside the valence band).", "At a charge of 0, it has 4 As at 2.65 Å, where Mg had 4 As at 2.61 Å.", "At a charge of +2 and +1, where it isn't stable, the last carriers may be the band's own, which only so small a cell holds near the defect. An electron that might trap itself beside it wasn't sought. Only the nearest neighbours are listed, so longer bonds may be left out."], "on_the_method": {"known_error": "This sort of defect wasn't checked systematically, but donors' levels deeper than 0.1 eV were 0.4 eV from measured ones on average, and anion vacancies' 0.6 eV; formation energies were 0.5 eV off for Schottky and Frenkel pairs, nearly all in halides, and a like calculation of neutral oxygen vacancies was 0.8 eV off."}}, "run_times": {"this_property": ["Our DFT code, r²SCAN single point (8 atoms, 4×4×4 k-mesh): 8 s on 4 vCPUs (Intel Xeon 6975P-C).", "Our DFT code, HSE06 single point with band energies (8 atoms, 4×4×4 k-mesh, bands at 4 k-points): 51 s on 16 vCPUs (Intel Xeon).", "Our DFT code, r²SCAN single point with band energies (8 atoms, 5×5×5 k-mesh, bands at 4 k-points): 10 s on 4 vCPUs (Intel Xeon Platinum 8259CL).", "Our DFT code, r²SCAN DFPT Γ-point phonons, permittivity and Born charges with their ground state (8 atoms, 75 k-points, 7×7×7 k-mesh for the density and further k-points of its own for the field's response): 2.8 min on 4 vCPUs (Intel Xeon 6975P-C).", "pydefect, finite-size charge corrections, 15 runs: 2 to 3 s each on 4 vCPUs, summing to 35 s.", "Its runs, timed or not, include those on the perfect crystal, and any on an element, but not those behind its hull of competing phases."]}}